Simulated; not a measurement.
{"series": "Loss of F from ZnFZ as a radical, in the gas", "what_changes": "the ligand Z, which stays", "about": "These values are gathered from the members' own records, and the series may have further members that aren't given here. A pair of members is compared in the methods that have both. The methods disagree on it if two put it in opposite orders, each by more than any stated margin, and it's otherwise too close to tell if one is within that margin. Signs are counted likewise. A percentage is null where the mean size is within the margin. Agreement between methods doesn't show that they're right.", "quantities": [{"quantity": "the reaction's enthalpy at 298 K, in kJ/mol", "methods_and_checks": ["Single points, in Gaussian bases, on PBE0-D3(BJ) structures, with shared vibrational and spin–orbit terms. CCSD(T) is in a triple-zeta basis, with MP2's correction to quadruple zeta. A member may never have been made. The check that follows covers only the members that are marked as within it. On 36 measured main-group bond enthalpies (nearly all to H, halogens or alkyls, and none of them to Ga or In), ωB97M-V is off by a mean of 10 kJ/mol (3.1%), and passes the marks that were set beforehand."], "members": [{"member": "ZnHF (Z = H)", "note": "It's within the check.", "ωB97M-V": 535.4, "PBE0-D3(BJ)": 518.4, "r²SCAN-D4": 532.2, "ωB97M(2)": 536.2, "CCSD(T)": 544.0}, {"member": "ZnMeF (Z = Me)", "note": "It's within the check.", "ωB97M-V": 537.2, "PBE0-D3(BJ)": 521.1, "r²SCAN-D4": 534.4, "ωB97M(2)": 538.7, "CCSD(T)": 545.6}, {"member": "ZnF2 (Z = F)", "note": "It's within the check.", "ωB97M-V": 498.6, "PBE0-D3(BJ)": 482.8, "r²SCAN-D4": 494.9, "ωB97M(2)": 497.4, "CCSD(T)": 506.2}, {"member": "ZnFCl (Z = Cl)", "note": "It's within the check.", "ωB97M-V": 502.6, "PBE0-D3(BJ)": 486.0, "r²SCAN-D4": 498.4, "ωB97M(2)": 502.1, "CCSD(T)": 511.4}, {"member": "ZnF(OH) (Z = OH, hydroxo)", "note": "It's within the check.", "ωB97M-V": 511.4, "PBE0-D3(BJ)": 495.7, "r²SCAN-D4": 506.9, "ωB97M(2)": 510.2, "CCSD(T)": 518.6}], "agreement": {"margin": 4.0, "all methods": {"on_each_member's_sign": {"agree": 5, "disagree": 0}, "on_each_pair's_order": {"agree": 8, "disagree": 0, "too_close_to_tell": 2}}, "PBE0-D3(BJ) against ωB97M-V": {"on_each_member's_sign": {"agree": 5, "disagree": 0}, "on_each_pair's_order": {"agree": 8, "disagree": 0, "too_close_to_tell": 2}, "mean_difference": -16.2, "mean_absolute_difference_as_percent_of_the_mean_size": 3.1, "mean_absolute_difference_in_changes_between_members_as_percent_of_their_mean_size": 3.1}, "r²SCAN-D4 against ωB97M-V": {"on_each_member's_sign": {"agree": 5, "disagree": 0}, "on_each_pair's_order": {"agree": 8, "disagree": 0, "too_close_to_tell": 2}, "mean_difference": -3.68, "mean_absolute_difference_as_percent_of_the_mean_size": 0.7, "mean_absolute_difference_in_changes_between_members_as_percent_of_their_mean_size": 4.0}, "ωB97M(2) against ωB97M-V": {"on_each_member's_sign": {"agree": 5, "disagree": 0}, "on_each_pair's_order": {"agree": 8, "disagree": 0, "too_close_to_tell": 2}, "mean_difference": -0.12, "mean_absolute_difference_as_percent_of_the_mean_size": 0.2, "mean_absolute_difference_in_changes_between_members_as_percent_of_their_mean_size": 6.7}, "CCSD(T) against ωB97M-V": {"on_each_member's_sign": {"agree": 5, "disagree": 0}, "on_each_pair's_order": {"agree": 8, "disagree": 0, "too_close_to_tell": 2}, "mean_difference": 8.12, "mean_absolute_difference_as_percent_of_the_mean_size": 1.6, "mean_absolute_difference_in_changes_between_members_as_percent_of_their_mean_size": 3.8}}}, {"quantity": "the length of the bond that breaks, in Å", "methods_and_checks": ["Relaxed in PBE0-D3(BJ), in the DFT code. On 33 measured gas-phase bond lengths, PBE0-D3(BJ) is off by a mean of 0.009 Å (0.5%), and passes the marks that were set beforehand."], "members": [{"member": "ZnHF (Z = H)", "PBE0-D3(BJ)": 1.737}, {"member": "ZnMeF (Z = Me)", "PBE0-D3(BJ)": 1.741}, {"member": "ZnF2 (Z = F)", "PBE0-D3(BJ)": 1.718}, {"member": "ZnFCl (Z = Cl)", "PBE0-D3(BJ)": 1.726}, {"member": "ZnF(OH) (Z = OH, hydroxo)", "PBE0-D3(BJ)": 1.725}]}]}